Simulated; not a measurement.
{"formula": "Be2Si2AsP3", "space_group": "C2", "property": "Bader charges", "method": {"name": "r²SCAN, with Bader's analysis of the density", "program": "our DFT code", "known_error": "In our tests on over 100 crystals, our DFT code's and VASP's mean charges of an element differed by 0.01 e in the median, and by about 0.3 e at most, in perchlorates, where our DFT code's match a calculation with all the electrons."}, "notes": ["A Bader charge is not an oxidation state: in a salt it's usually smaller, and in an alloy it also counts how the atoms share the space.", "Our own script averages the atoms' charges, and gives any maximum of the density on a bond between two like atoms of a non-metal or metalloid to those atoms.", "The remaining notes are on the crystal's structure and ground state.", "The gap in r²SCAN is typically 20 to 30% too narrow, by our tests."], "values": {"mean_charges_e": {"Be": 1.59, "Si": 1.97, "As": -1.53, "P": -1.87}, "mean_basin_volumes_Å3": {"Be": 2.4, "Si": 9.4, "As": 29.0, "P": 28.4}}, "structure": {"cell": {"a": 11.519, "b": 5.168, "c": 5.173, "beta": 116.53}, "sites": [["Be", "4c", 0.128, 0, 0.8702], ["Si", "4c", 0.1268, 0.4868, 0.3824], ["As", "2a", 0, 0.761, 0], ["P", "2b", 0, 0.2283, 0.5], ["P", "4c", 0.25, 0.2424, 0.2379]], "relaxed_in": "r²SCAN", "starting_structure": "a calculated one from the Open Quantum Materials Database"}, "ground_state": {"method": "r²SCAN", "program": "our DFT code", "energy_above_hull_meV_per_atom": 4, "magnetic_order": "none"}, "run_times": {"this_property": ["Our DFT code, r²SCAN single point with Bader charges (8 atoms, 245 k-points): 30 s on 4 vCPUs (Intel Xeon)."]}}